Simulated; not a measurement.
{"material": "amorphous SiO₂/largely crystalline HfO₂ with an oxide layer of 75% P and 25% Ta", "family": "dipole layers between amorphous silica and largely crystalline hafnia", "design": {"dopant": "Ta", "codopant": "P", "share": 75}, "added_cations_1e14_per_cm2": {"P": 5.44, "Ta": 1.81}, "method": "Learned potentials made this structure. NEP89 quenched the two films, and PET-MAD relaxed them, and then, with every mass set to 25 u, melted the middle of the stack at 5000 K, held it at 3200 K for 4.5 ps, cooled it to 1400 K in 9 ps and then to 100 K, and relaxed it. r²SCAN at 500 eV (PAW, Γ point, dipole correction) then relaxed it for up to 12 steps, towards 0.12 eV/Å. Atoms tagged 0 stayed where the potentials put them, and those tagged 2 moved as one body. The undoped stacks' and crystalline oxides' values were calculated beforehand in the DFT code, with the same PAW files. A threshold shift is the vacuum step of a blank, which is the same stack with a layer of HfO₂, less this stack's. In trials with P alone, no chain of bonds joined the silica to the hafnia in 3 of 16 cells. The shift of such a cell is that of two separate faces with the oxide between them, and not of a bonded gate stack.", "check_against_measurements": "This method missed its check: for six elements, differences between mean shifts were 0.32 V off, where 0.25 was allowed and predicting no change gives 0.44. That supports a large change's direction, and not its size. The other quantities are unchecked.", "limits": "There is no silicon channel, gate metal or fixed charge, and the layer was put at the interface by hand. The potentials have no explicit long-range electrostatics. PET-MAD's energies favour large dipoles more than r²SCAN's do, so it probably exaggerates differences between layers. The slab's free faces can set its gap. The melt's height is fixed by an assumed volume for each oxide, which the added thickness mostly repeats.", "note": "This is one small glass. Its step scatters from glass to glass by 0.6 to 1.2 V, depending on the layer, so only the mean of many is a prediction. A state's shares are as the DFT code divides it among the atoms, and another division would give other shares.", "zero_of_the_shifts": "The blank only adds HfO₂ to HfO₂, which should shift nothing, yet its vacuum step lies 0.26 ± 0.05 V from that of the stack with no layer, for an unknown cause. So the zero of these shifts is unsure by about that much, and those from the blank were mostly more negative than the measured ones.", "r2SCAN": {"vacuum_step_hafnia_less_silica_eV": -0.002, "slab_gap_eV": 3.743, "highest_filled_state_shares": {"O": 0.95, "Si": 0.0, "Hf": 0.05, "P": 0.0, "Ta": 0.0}, "lowest_empty_state_shares": {"O": 0.57, "Si": 0.2, "Hf": 0.03, "P": 0.01, "Ta": 0.19}, "threshold_shift_V": -1.7, "largest_force_left_eV_per_angstrom": 0.113, "dopants": {"P": {"effective_coordination_number": 3.89, "oxygen_bond_angstrom": 1.538, "share_of_its_oxygens_on_Si": 0.35, "share_of_its_oxygens_on_Hf": 0.43}, "Ta": {"effective_coordination_number": 4.24, "oxygen_bond_angstrom": 1.905, "share_of_its_oxygens_on_Si": 0.11, "share_of_its_oxygens_on_Hf": 0.67}}, "Si_O_Si_bridges": 43, "oxygens_on_one_Si": 10, "O_O_bonds": 0}, "structure_from_the_learned_potentials": {"cell_angstrom": [10.5, 10.5, 30.0], "elements": "O O O O O Si Si Si Si O Si Si O O O O O O O O Si Si O O Si Si O O O O Si O O Si Si O O Si O O Si Si Si Si O Si O O O O O O Si Si O O O Si O O O O O Si O O O O O Si O O Hf O Hf Hf Hf Hf O O O O O O O O O O O Hf O O O O O O O O O O O O O O Hf Hf Hf O O O O O Hf Hf Hf O O O O O Hf Hf Hf Hf Hf Hf O Hf O Hf Hf O O O O O Hf Hf O O Hf O O O O O O P O O P O O O O P O O O O O O P O P O O Ta O P Ta O", "tags": "0110100111100100111001010110001111000011111110111000011100000000001110012211112111212112212221211212122112122121212112121221222211221111212221121111111111111111111111111111", "positions_angstrom": [[1.5, 6.109, 8.554], [8.279, 1.391, 12.148], [9.141, 9.412, 11.878], [9.453, 1.032, 5.227], [2.714, 7.92, 16.193], [4.208, 8.184, 6.232], [9.647, 2.476, 6.022], [8.943, 6.435, 14.019], [10.19, 9.595, 10.62], [4.318, 9.39, 10.721], [8.145, 4.586, 9.423], [3.072, 6.487, 8.421], [7.533, 4.379, 7.923], [0.046, 6.278, 13.712], [8.498, 3.562, 5.608], [2.8, 2.696, 7.546], [3.775, 1.096, 11.299], [1.882, 2.187, 12.374], [5.971, 7.504, 11.339], [9.347, 2.106, 7.585], [7.524, 4.675, 6.337], [1.453, 5.711, 14.176], [7.769, 8.031, 7.666], [1.956, 1.578, 9.66], [6.704, 9.218, 7.696], [0.02, 6.756, 8.906], [5.724, 0.793, 16.299], [3.265, 4.152, 5.462], [8.193, 6.123, 5.952], [9.105, 8.671, 5.426], [2.141, 1.052, 11.165], [6.2, 2.952, 11.877], [9.415, 0.216, 9.679], [7.281, 2.067, 11.078], [9.963, 10.041, 5.738], [0.976, 9.902, 5.219], [5.645, 8.907, 6.511], [2.952, 1.328, 8.411], [6.355, 0.872, 10.448], [4.011, 3.351, 13.283], [6.808, 6.219, 11.787], [5.006, 8.044, 10.16], [8.526, 10.499, 12.939], [5.592, 3.784, 13.073], [10.476, 8.102, 9.923], [2.338, 2.895, 5.99], [7.156, 10.119, 13.78], [3.911, 6.9, 9.792], [7.184, 5.41, 10.44], [3.351, 7.867, 7.585], [0.69, 3.065, 5.857], [9.98, 10.101, 7.361], [4.397, 5.188, 6.1], [4.818, 0.374, 10.262], [5.923, 8.806, 9.052], [5.828, 5.344, 12.776], [5.934, 4.643, 5.897], [2.359, 10.478, 5.834], [3.961, 5.355, 7.668], [3.424, 9.337, 5.412], [2.252, 0.192, 7.466], [2.692, 1.472, 5.239], [4.458, 0.77, 8.674], [8.807, 7.499, 6.559], [10.143, 7.243, 7.422], [4.354, 6.725, 5.485], [1.084, 10.294, 11.252], [9.536, 5.499, 9.372], [8.122, 3.048, 10.071], [9.003, 0.622, 8.142], [7.481, 0.161, 7.712], [1.77, 4.387, 13.3], [3.918, 5.001, 24.352], [5.068, 3.25, 24.777], [0.137, 7.653, 19.474], [5.796, 10.488, 18.214], [2.004, 9.345, 17.529], [8.747, 8.427, 16.987], [10.318, 3.26, 24.781], [0.759, 10.075, 21.102], [3.773, 3.707, 20.588], [0.343, 5.631, 19.147], [2.626, 3.258, 24.728], [7.454, 0.949, 18.714], [5.388, 5.001, 22.963], [8.472, 4.876, 14.444], [8.798, 8.753, 19.066], [5.387, 8.503, 22.961], [10.314, 10.259, 24.776], [7.576, 8.356, 20.621], [7.873, 10.257, 24.726], [7.915, 8.507, 22.769], [5.389, 1.504, 22.958], [2.72, 6.76, 13.995], [2.623, 10.254, 24.724], [1.248, 10.038, 15.41], [6.006, 4.896, 18.755], [2.667, 1.51, 22.768], [1.17, 6.554, 21.168], [2.665, 8.508, 22.764], [9.157, 6.944, 20.801], [5.065, 10.253, 24.773], [5.063, 6.751, 24.776], [6.43, 3.411, 14.458], [2.649, 1.337, 15.501], [1.253, 10.26, 23.25], [3.657, 1.558, 20.72], [7.916, 5.006, 22.771], [10.314, 6.756, 24.777], [4.844, 7.936, 14.831], [7.871, 6.76, 24.727], [5.964, 8.71, 19.448], [6.507, 3.254, 23.251], [7.794, 1.587, 20.494], [1.257, 3.26, 23.253], [3.912, 6.344, 20.353], [6.481, 6.661, 21.155], [7.918, 1.509, 22.77], [7.106, 10.317, 21.168], [7.875, 3.257, 24.728], [5.41, 4.936, 20.653], [3.916, 8.502, 24.349], [9.166, 8.506, 24.354], [9.843, 5.059, 20.857], [6.503, 6.753, 23.252], [9.169, 5.006, 24.355], [2.622, 6.758, 24.72], [3.921, 1.503, 24.352], [2.078, 8.195, 19.269], [2.248, 5.11, 20.143], [6.504, 10.255, 23.251], [0.138, 8.508, 22.964], [3.884, 10.118, 21.022], [6.538, 3.19, 21.128], [0.207, 8.072, 17.431], [8.574, 4.086, 19.519], [9.17, 1.509, 24.356], [3.982, 8.451, 20.033], [0.139, 1.512, 22.965], [2.667, 5.003, 22.766], [1.252, 6.757, 23.248], [8.125, 6.653, 12.633], [0.533, 1.793, 15.464], [0.137, 5.007, 22.962], [8.037, 3.491, 16.497], [1.492, 5.252, 15.758], [9.384, 10.34, 16.287], [3.598, 7.196, 15.248], [8.352, 6.479, 17.809], [6.604, 5.356, 16.11], [2.794, 4.742, 16.512], [1.828, 1.545, 19.952], [2.699, 4.891, 17.988], [9.803, 1.435, 20.236], [3.111, 3.357, 15.984], [10.436, 0.38, 15.338], [3.01, 4.126, 11.06], [0.965, 3.805, 21.048], [0.553, 10.379, 18.659], [6.718, 9.04, 16.582], [8.734, 7.526, 15.14], [3.976, 9.296, 18.171], [0.59, 0.617, 19.998], [4.886, 1.396, 19.238], [7.353, 4.298, 15.361], [2.719, 0.745, 17.226], [3.92, 5.757, 15.91], [5.752, 9.89, 15.11], [9.801, 0.298, 13.911], [2.709, 3.56, 12.366], [7.681, 4.816, 18.013], [4.032, 0.11, 14.583]]}, "structure_after_r2SCAN": {"cell_angstrom": [10.5, 10.5, 30.0], "elements": "O O O O O Si Si Si Si O Si Si O O O O O O O O Si Si O O Si Si O O O O Si O O Si Si O O Si O O Si Si Si Si O Si O O O O O O Si Si O O O Si O O O O O Si O O O O O Si O O Hf O Hf Hf Hf Hf O O O O O O O O O O O Hf O O O O O O O O O O O O O O Hf Hf Hf O O O O O Hf Hf Hf O O O O O Hf Hf Hf Hf Hf Hf O Hf O Hf Hf O O O O O Hf Hf O O Hf O O O O O O P O O P O O O O P O O O O O O P O P O O Ta O P Ta O", "tags": "0110100111100100111001010110001111000011111110111000011100000000001110012211112111212112212221211212122112122121212112121221222211221111212221121111111111111111111111111111", "positions_angstrom": [[1.5, 6.109, 8.554], [8.257, 1.392, 12.115], [9.07, 9.382, 11.788], [9.453, 1.032, 5.227], [2.689, 7.857, 16.169], [4.208, 8.184, 6.232], [9.647, 2.476, 6.022], [8.899, 6.426, 13.942], [10.176, 9.586, 10.599], [4.281, 9.396, 10.691], [8.136, 4.594, 9.422], [3.072, 6.487, 8.421], [7.533, 4.379, 7.923], [0.0, 6.302, 13.634], [8.498, 3.562, 5.608], [2.8, 2.696, 7.546], [3.746, 1.096, 11.291], [1.843, 2.208, 12.318], [5.963, 7.548, 11.317], [9.347, 2.106, 7.585], [7.524, 4.675, 6.337], [1.408, 5.722, 14.07], [7.769, 8.031, 7.666], [1.936, 1.546, 9.639], [6.704, 9.218, 7.696], [0.018, 6.751, 8.905], [5.665, 0.789, 16.14], [3.265, 4.152, 5.462], [8.193, 6.123, 5.952], [9.105, 8.671, 5.426], [2.111, 1.041, 11.151], [6.153, 2.967, 11.817], [9.429, 0.231, 9.665], [7.256, 2.077, 11.063], [9.963, 10.041, 5.738], [0.976, 9.902, 5.219], [5.645, 8.907, 6.511], [2.952, 1.328, 8.411], [6.339, 0.87, 10.436], [3.947, 3.414, 13.17], [6.781, 6.243, 11.733], [4.987, 8.058, 10.147], [8.486, 10.469, 12.864], [5.536, 3.817, 12.999], [10.48, 8.1, 9.901], [2.338, 2.895, 5.99], [7.121, 10.07, 13.67], [3.906, 6.899, 9.786], [7.141, 5.438, 10.378], [3.351, 7.867, 7.585], [0.69, 3.065, 5.857], [9.98, 10.101, 7.361], [4.397, 5.188, 6.1], [4.8, 0.382, 10.264], [5.913, 8.807, 9.038], [5.784, 5.371, 12.694], [5.934, 4.643, 5.897], [2.359, 10.478, 5.834], [3.961, 5.355, 7.668], [3.424, 9.337, 5.412], [2.252, 0.192, 7.466], [2.692, 1.472, 5.239], [4.458, 0.77, 8.674], [8.807, 7.499, 6.559], [10.143, 7.243, 7.422], [4.354, 6.725, 5.485], [1.061, 10.281, 11.245], [9.532, 5.495, 9.365], [8.114, 3.064, 10.071], [9.003, 0.622, 8.142], [7.481, 0.161, 7.712], [1.705, 4.463, 13.096], [3.877, 5.07, 24.191], [5.027, 3.319, 24.616], [0.103, 7.689, 19.37], [5.734, 10.566, 18.091], [1.967, 9.372, 17.423], [8.717, 8.449, 16.896], [10.277, 3.329, 24.62], [0.691, 10.137, 20.928], [3.732, 3.764, 20.458], [0.297, 5.669, 19.017], [2.585, 3.326, 24.567], [7.391, 1.034, 18.573], [5.348, 5.07, 22.802], [8.422, 4.858, 14.317], [8.766, 8.815, 18.935], [5.347, 8.572, 22.8], [10.274, 10.328, 24.615], [7.53, 8.428, 20.479], [7.832, 10.326, 24.565], [7.874, 8.576, 22.608], [5.348, 1.573, 22.797], [2.669, 6.776, 13.924], [2.582, 10.323, 24.562], [1.224, 9.997, 15.284], [5.993, 4.958, 18.629], [2.626, 1.578, 22.607], [1.12, 6.593, 21.016], [2.625, 8.577, 22.603], [9.107, 6.992, 20.67], [5.024, 10.322, 24.612], [5.022, 6.82, 24.615], [6.344, 3.438, 14.387], [2.632, 1.3, 15.329], [1.213, 10.328, 23.089], [3.639, 1.623, 20.582], [7.876, 5.074, 22.61], [10.273, 6.825, 24.616], [4.811, 7.879, 14.769], [7.83, 6.829, 24.566], [5.921, 8.79, 19.318], [6.466, 3.322, 23.09], [7.772, 1.677, 20.341], [1.216, 3.329, 23.092], [3.849, 6.391, 20.181], [6.418, 6.738, 20.994], [7.877, 1.578, 22.609], [7.077, 10.396, 21.004], [7.834, 3.326, 24.567], [5.358, 5.008, 20.515], [3.875, 8.571, 24.188], [9.125, 8.575, 24.193], [9.788, 5.106, 20.738], [6.462, 6.822, 23.091], [9.128, 5.075, 24.194], [2.581, 6.827, 24.558], [3.88, 1.572, 24.191], [2.02, 8.3, 19.191], [2.198, 5.131, 20.006], [6.464, 10.324, 23.09], [0.097, 8.577, 22.803], [3.896, 10.192, 20.894], [6.472, 3.248, 20.968], [0.17, 8.096, 17.323], [8.533, 4.088, 19.413], [9.129, 1.578, 24.194], [3.945, 8.508, 19.92], [0.098, 1.581, 22.804], [2.626, 5.072, 22.605], [1.211, 6.826, 23.087], [8.111, 6.66, 12.543], [0.511, 1.763, 15.303], [0.096, 5.076, 22.801], [7.976, 3.492, 16.381], [1.445, 5.187, 15.622], [9.356, 10.348, 16.159], [3.556, 7.163, 15.19], [8.332, 6.506, 17.723], [6.591, 5.414, 15.986], [2.751, 4.679, 16.375], [1.807, 1.599, 19.821], [2.644, 4.815, 17.848], [9.775, 1.517, 20.052], [3.082, 3.315, 15.816], [10.423, 0.35, 15.212], [2.965, 4.08, 10.903], [0.91, 3.846, 20.909], [0.526, 10.473, 18.48], [6.681, 9.052, 16.485], [8.669, 7.513, 15.055], [3.929, 9.33, 18.053], [0.555, 0.69, 19.831], [4.791, 1.486, 19.038], [7.305, 4.319, 15.264], [2.714, 0.752, 17.053], [3.876, 5.698, 15.79], [5.713, 9.843, 15.008], [9.797, 0.219, 13.788], [2.658, 3.589, 12.238], [7.662, 4.838, 17.904], [3.987, 0.026, 14.438]]}, "run_times": ["melt and quench of 2 cells with the learned potential PET-MAD, 64 runs (172 atoms): 2,113 to 5,304 s each on 4 vCPUs (AMD EPYC, Intel Xeon).", "r²SCAN relaxation, 128 runs (172 atoms): 117 to 1,075 s each on 16 vCPUs (AMD EPYC, Intel Xeon).", "HSE06 single point, 4 runs (172 atoms): 440 to 732 s each on 16 vCPUs (AMD EPYC, Intel Xeon)."]}